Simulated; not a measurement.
{"material": "Ta3Ni2Si", "space_group": "Fd-3m (227)", "method": "Plane-wave PAW DFT in our DFT code, on a perfect, fully ordered crystal, which may really be disordered, or stable only at another pressure or temperature. The main method, r²SCAN, relaxed it at 0 K within its space group, and searched its primitive cell for a lower electronic or magnetic state. Its Fermi surface is in r²SCAN, PBEsol, LAK (the meta-GGA of Lebeda, Aschebrock and Kümmel), HSE06 and r²SCAN with spin–orbit coupling, all from that structure and any moments, with no further search. Spin–orbit coupling is left out unless it's named. The interpolated bands were cut into sheets at a row of energies, for a thermal mean at 295 K, and Chambers's formula was summed over the electrons' semiclassical orbits on them, without magnetic breakdown. Except in any section on phonons, the scattering isn't calculated. Every state is assumed to have either the same mean free path λ or the same relaxation time, whose size then cancels from the weak-field Hall coefficient. In r²SCAN, PBEsol, LAK, HSE06 and r²SCAN with spin–orbit coupling the sheets are the program's coarser ones, since the run with the usual ones failed. The Hall tensors for assumed scattering in r²SCAN, PBEsol, LAK, HSE06 and r²SCAN with spin–orbit coupling, at 295 K, and any bands' parts of them, come instead from further runs, in which our own code summed the weak-field limit of Chambers's formula over the sheets' triangles, with no orbits. Those sheets were cut at the usual accuracy. In PBEsol that sum took a denser row of energies, since its terms change sharply with energy.", "definitions": "The Hall tensor R is that of E = (R B) × J, and is negative for electrons. Its mean is a third of its trace. The Hall density is 1/|eR|, from that mean, and counts the carriers only for a single round pocket. ρλ is the resistivity times an equal path, and its mean is that of the mean conductivity. The Hall mobility is the size of the mean R over the mean resistivity, so in an anisotropic metal it mixes directions. It's left out where the anisotropy is extreme, or puts it above the mobility for every choice of axes. The ballistic conductance is per area of the named plane. x lies along a, y in the plane of a and b, and z at right angles to both.", "tests": "Our tests, as shares of a Hall tensor's largest component (or of 0.5e-10 m³/C, if that is more), for assumed scattering: in the main method, finer meshes and sheets moved about 4,000 metals' tensors at 0 K by a median 0.3%, about one in 100 by over 10%, and the worst by 56%. Our own sum over the triangles stands in for the orbits where the usual sheets failed, where ρλ differs over tenfold between directions, or where the tensors at 0 and 295 K lie very far apart. In PBEsol, VASP with BoltzTraP2 repeated 131 cells of up to 8 atoms within a median 2.5% for equal paths and 5% for equal times, though a tenth were over about 20% off, and the worst 73%. The finer settings moved the mean transverse magnetoresistance at 100 T nm by a median 0.3% of itself and up to 20%, where it's over 0.001%. HSE06's k-mesh is twice as coarse as the others', and neither it nor the phonons' meshes were tested.", "lab_check": "Our Hall coefficients missed their lab check, which was fixed beforehand for equal paths. In 15 nonmagnetic compounds at room temperature, two of them silicides and none an aluminide, the main method's differed from the measured ones by a median 59%, with one sign wrong, and 5 of 14 elements' signs were wrong too. For equal times the compounds' differed by 57%, with no sign wrong. With the phonons' own scattering they differed by 39%, with no sign wrong, in the 14 that gave a value. Most of the measurements are of films or were read off figures, and three doubtful ones were left out. Other studies of three of our worst misses, which we looked for only afterwards, differ from those used by up to tenfold and lie nearer to ours, so these figures may overstate our errors up to twofold.", "series": ["Crystals in Fd-3m with 8 Ni, 4 Si and 12 X in the primitive cell: Hall coefficients"], "doubts": ["Some of these results are doubtful; see the notes after them."], "with_the_phonons'_scattering": "Its phonons weren't calculated, so its stability is unchecked too.", "Hall_coefficient_at_295_K_for_assumed_scattering_1e-10_m3_C": {"r²SCAN": {"equal_mean_free_paths": -6.44, "equal_relaxation_times": 1.38}, "PBEsol": {"equal_mean_free_paths": -6.32, "equal_relaxation_times": 0.681}, "LAK": {"equal_mean_free_paths": -6.96, "equal_relaxation_times": 2.57}, "HSE06": {"equal_mean_free_paths": -5.64, "equal_relaxation_times": 8.56}, "r²SCAN with spin–orbit coupling": {"equal_mean_free_paths": -4.86, "equal_relaxation_times": 7.45}}, "its_mean_for_equal_paths": {"sign": "All 5 methods with a value have it negative, though they share that assumption.", "range_across_methods_1e-10_m3_C": 2.1, "as_percent_of_their_mean_size": 35.0, "equal_times_give_the_opposite_sign_in": ["r²SCAN", "PBEsol", "LAK", "HSE06", "r²SCAN with spin–orbit coupling"]}, "by_band_in_r²SCAN_for_equal_paths": {"about": "The bands near the Fermi level, upwards in energy, but for those with next to no part. Two that a screw axis sticks together on a face of the zone count as one.", "bands": [{"percent_of_the_conductivity": 0.2, "part_of_the_mean_Hall_coefficient_1e-10_m3_C": 0.212}, {"percent_of_the_conductivity": 3.6, "part_of_the_mean_Hall_coefficient_1e-10_m3_C": 3.14}, {"percent_of_the_conductivity": 33.7, "part_of_the_mean_Hall_coefficient_1e-10_m3_C": 4.16}, {"percent_of_the_conductivity": 51.4, "part_of_the_mean_Hall_coefficient_1e-10_m3_C": -7.9}, {"percent_of_the_conductivity": 9.0, "part_of_the_mean_Hall_coefficient_1e-10_m3_C": -4.47}, {"percent_of_the_conductivity": 2.1, "part_of_the_mean_Hall_coefficient_1e-10_m3_C": -1.58}, {"percent_of_the_conductivity": 0.0, "part_of_the_mean_Hall_coefficient_1e-10_m3_C": -0.007}]}, "magnetoresistance": {"about": "The rise of the resistivity in a field, in % and to no finer than 0.001, for equal paths. It depends only on the field times the path. A mean is over fields and currents along x, y and z. These values have no lab check.", "transverse_mean": {"r²SCAN": {"100 T nm": 6.7, "1000 T nm": 110.0}, "PBEsol": {"100 T nm": 7.0, "1000 T nm": 120.0}, "LAK": {"100 T nm": 6.4, "1000 T nm": 120.0}, "HSE06": {"100 T nm": 5.8, "1000 T nm": 110.0}, "r²SCAN with spin–orbit coupling": {"100 T nm": 5.0, "1000 T nm": 100.0}}, "longitudinal_mean": {"r²SCAN": {"100 T nm": 3.4, "1000 T nm": 35.0}, "PBEsol": {"100 T nm": 3.6, "1000 T nm": 36.0}, "LAK": {"100 T nm": 3.2, "1000 T nm": 32.0}, "HSE06": {"100 T nm": 3.8, "1000 T nm": 44.0}, "r²SCAN with spin–orbit coupling": {"100 T nm": 1.9, "1000 T nm": 24.0}}}, "Fermi_surface": {"r²SCAN": {"rho_lambda_1e-16_ohm_m2": 30.2, "mean_speed_1e5_m_s": 1.52, "ballistic_conductance_1e15_S_m2": {"(001)": 0.238, "(110)": 0.248, "(111)": 0.254}}, "PBEsol": {"rho_lambda_1e-16_ohm_m2": 26.4, "mean_speed_1e5_m_s": 1.47, "ballistic_conductance_1e15_S_m2": {"(001)": 0.275, "(110)": 0.286, "(111)": 0.291}}, "LAK": {"rho_lambda_1e-16_ohm_m2": 35.6, "mean_speed_1e5_m_s": 1.49, "ballistic_conductance_1e15_S_m2": {"(001)": 0.203, "(110)": 0.211, "(111)": 0.215}}, "HSE06": {"rho_lambda_1e-16_ohm_m2": 43.2, "mean_speed_1e5_m_s": 1.64, "ballistic_conductance_1e15_S_m2": {"(001)": 0.169, "(110)": 0.173, "(111)": 0.177}}, "r²SCAN with spin–orbit coupling": {"rho_lambda_1e-16_ohm_m2": 39.1, "mean_speed_1e5_m_s": 1.25, "ballistic_conductance_1e15_S_m2": {"(001)": 0.182, "(110)": 0.194, "(111)": 0.197}}}, "at_0_K": {"Hall_coefficient_1e-10_m3_C": {"r²SCAN": {"equal_mean_free_paths": -10.6, "equal_relaxation_times": -1.52}, "HSE06": {"equal_mean_free_paths": -22.2, "equal_relaxation_times": -4.58}}, "largest_change_of_a_component_with_finer_meshes_and_sheets_in_r²SCAN": {"equal_mean_free_paths": {"1e-10_m3_C": 0.031, "percent_of_the_largest_component": 0.3}, "equal_relaxation_times": {"1e-10_m3_C": 0.007, "percent_of_the_largest_component": 0.4}}}, "copper_calculated_likewise": {"Hall_coefficient_at_295_K_1e-10_m3_C": {"with_the_phonons'_scattering": {"r²SCAN": -0.399, "PBEsol": -0.389, "RPBE": -0.477}, "equal_mean_free_paths": {"r²SCAN": -0.357, "PBEsol": -0.358, "LAK": -0.35, "HSE06": -0.375}, "equal_relaxation_times": {"r²SCAN": -0.452, "PBEsol": -0.453, "LAK": -0.444, "HSE06": -0.472}}, "transverse_magnetoresistance_at_100_T_nm_percent": {"r²SCAN": 0.027, "PBEsol": 0.027, "LAK": 0.027, "HSE06": 0.028}}, "structure_in_r²SCAN": {"conventional_cell": {"lengths_A": [11.1145, 11.1145, 11.1145], "angles_deg": [90.0, 90.0, 90.0]}, "primitive_vectors_A": [[0.0, 5.5573, 5.5573], [5.5573, 0.0, 5.5573], [5.5573, 5.5573, 0.0]], "fractional_sites": [["Ta", 0.4527, 0.0473, 0.0473], ["Ta", 0.0473, 0.4527, 0.4527], ["Ta", 0.0473, 0.4527, 0.0473], ["Ta", 0.4527, 0.0473, 0.4527], ["Ta", 0.0473, 0.0473, 0.4527], ["Ta", 0.4527, 0.4527, 0.0473], ["Ta", 0.7973, 0.2027, 0.7973], ["Ta", 0.2027, 0.7973, 0.2027], ["Ta", 0.2027, 0.7973, 0.7973], ["Ta", 0.7973, 0.2027, 0.2027], ["Ta", 0.2027, 0.2027, 0.7973], ["Ta", 0.7973, 0.7973, 0.2027], ["Ni", 0.8323, 0.8323, 0.8323], ["Ni", 0.8323, 0.8323, 0.5031], ["Ni", 0.8323, 0.5031, 0.8323], ["Ni", 0.5031, 0.8323, 0.8323], ["Ni", 0.4177, 0.4177, 0.7469], ["Ni", 0.4177, 0.4177, 0.4177], ["Ni", 0.4177, 0.7469, 0.4177], ["Ni", 0.7469, 0.4177, 0.4177], ["Si", 0.625, 0.625, 0.625], ["Si", 0.625, 0.625, 0.125], ["Si", 0.625, 0.125, 0.625], ["Si", 0.125, 0.625, 0.625]]}, "notes_on_the_results": {"doubts": ["In HSE06 the program warned of a possible lower state, with a gap or unpaired spins, though true metals can get that warning too. None was searched for.", "The mean Hall coefficient's sign depends on the scattering: r²SCAN's for equal paths is the opposite of that for equal times, and so may be wrong.", "In r²SCAN the Hall tensor's terms change sharply with energy, which our row of energies may not resolve, so at 295 K it may be 10% off or more."]}, "run_times": ["r²SCAN relaxation of the crystal, with a search for lower electronic states, in our DFT code (24 atoms): 330 s on 32 vCPUs (Intel Xeon).", "r²SCAN Fermi sheets at 295 K, with their orbits in a magnetic field, in our DFT code, in which at least one calculation stopped for want of memory: 194 s on 16 vCPUs (AMD EPYC 9755).", "r²SCAN Fermi sheets at 295 K, with their orbits in a magnetic field, in our DFT code (24 atoms): 353 s on 16 vCPUs (Intel Xeon).", "r²SCAN Fermi sheets at 0 K, with their orbits in a magnetic field, in our DFT code, 2 runs (24 atoms): 38 to 113 s each on 16 vCPUs (AMD EPYC, Intel Xeon).", "PBEsol Fermi sheets at 295 K, with their orbits in a magnetic field, in our DFT code, in which at least one calculation stopped for want of memory: 97 s on 16 vCPUs (AMD EPYC).", "PBEsol Fermi sheets at 295 K, with their orbits in a magnetic field, in our DFT code (24 atoms): 153 s on 16 vCPUs (Intel Xeon).", "LAK Fermi sheets at 295 K, with their orbits in a magnetic field, in our DFT code, in which at least one calculation stopped for want of memory: 86 s on 16 vCPUs (AMD EPYC 9R45).", "LAK Fermi sheets at 295 K, with their orbits in a magnetic field, in our DFT code (24 atoms): 56 s on 16 vCPUs (AMD EPYC 9R45).", "HSE06 Fermi sheets at 295 K, with their orbits in a magnetic field, in our DFT code, in which at least one calculation stopped for want of memory: 949 s on 16 vCPUs (Intel Xeon).", "HSE06 Fermi sheets at 295 K, with their orbits in a magnetic field, in our DFT code (24 atoms): 198 s on 16 vCPUs (AMD EPYC).", "HSE06 Fermi sheets at 0 K, with their orbits in a magnetic field, in our DFT code (24 atoms): 408 s on 16 vCPUs (Intel Xeon).", "r²SCAN with spin–orbit coupling Fermi sheets at 295 K, with their orbits in a magnetic field, in our DFT code, in which at least one calculation stopped for want of memory: 404 s on 16 vCPUs (AMD EPYC).", "r²SCAN with spin–orbit coupling Fermi sheets at 295 K, with their orbits in a magnetic field, in our DFT code (24 atoms): 524 s on 16 vCPUs (Intel Xeon).", "r²SCAN Fermi sheets at 295 K, for the sum over their triangles, in our DFT code, in which at least one calculation stopped for want of memory: 192 s on 16 vCPUs (Intel Xeon).", "r²SCAN Fermi sheets at 295 K, for the sum over their triangles, in our DFT code, in which at least one calculation stopped for want of memory: 215 s on 32 vCPUs (Intel Xeon).", "r²SCAN Fermi sheets at 295 K, for the sum over their triangles, in our DFT code (24 atoms): 381 s on 32 vCPUs (AMD EPYC).", "PBEsol Fermi sheets at 295 K, for the sum over their triangles, in our DFT code, in which at least one calculation stopped for want of memory, 2 runs: 107 to 200 s each on 16 vCPUs (AMD EPYC, Intel Xeon).", "PBEsol Fermi sheets at 295 K, for the sum over their triangles, in our DFT code, in which at least one calculation stopped for want of memory, 2 runs: 211 to 250 s each on 32 vCPUs (Intel Xeon).", "PBEsol Fermi sheets at 295 K, for the sum over their triangles, in our DFT code, 2 runs (24 atoms): 386 to 675 s each on 32 vCPUs (AMD EPYC).", "LAK Fermi sheets at 295 K, for the sum over their triangles, in our DFT code, in which at least one calculation stopped for want of memory: 239 s on 16 vCPUs (Intel Xeon).", "LAK Fermi sheets at 295 K, for the sum over their triangles, in our DFT code, in which at least one calculation stopped for want of memory: 130 s on 32 vCPUs (AMD EPYC).", "LAK Fermi sheets at 295 K, for the sum over their triangles, in our DFT code (24 atoms): 529 s on 32 vCPUs (AMD EPYC).", "HSE06 Fermi sheets at 295 K, for the sum over their triangles, in our DFT code, in which at least one calculation stopped for want of memory: 338 s on 16 vCPUs (Intel Xeon).", "HSE06 Fermi sheets at 295 K, for the sum over their triangles, in our DFT code (24 atoms): 656 s on 32 vCPUs (AMD EPYC).", "r²SCAN with spin–orbit coupling Fermi sheets at 295 K, for the sum over their triangles, in our DFT code, in which at least one calculation stopped for want of memory: 310 s on 16 vCPUs (AMD EPYC).", "r²SCAN with spin–orbit coupling Fermi sheets at 295 K, for the sum over their triangles, in our DFT code, in which at least one calculation stopped for want of memory: 367 s on 32 vCPUs (AMD EPYC).", "r²SCAN with spin–orbit coupling Fermi sheets at 295 K, for the sum over their triangles, in our DFT code (24 atoms): 1,241 s on 32 vCPUs (AMD EPYC)."]}